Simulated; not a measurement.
{"formula": "La5Bi4Sb", "space_group": "I4/m", "property": "plasma frequency and Fermi velocity", "method": {"name": "r²SCAN+rVV10", "program": "The DFT code and BoltzTraP2 26.3.1", "known_error": "In our tests on 28 metals, its plasma frequencies missed the measured ones by 13% in the median and were mostly too high, most of all in the magnets Fe and FeSn, at 1.7 and 2.6 times the measured."}, "notes": ["BoltzTraP2 interpolated the bands from 644 irreducible k-points. The sums over the Fermi surface are at 300 K, without spin–orbit coupling. The plasma frequency is Drude's, unscreened. All electrons are taken to have one mean free path λ, which isn't calculated. Correlations that make electrons heavier are left out."], "caution": "Some of these results are doubtful; see the notes after them.", "values": {"plasma_frequency_eV": 1.02, "rms_fermi_velocity_1e5_m_per_s": 4.26, "resistivity_times_mean_free_path_1e-16_ohm_m2": 209}, "structure": {"cell": {"a": 10.445, "c": 6.606}, "sites": [["La", "2a", 0, 0, 0], ["La", "8h", 0.2026, 0.4008, 0], ["Bi", "8h", 0.0992, 0.6998, 0], ["Sb", "2b", 0, 0, 0.5]], "relaxed_in": "r²SCAN+rVV10", "starting_structure": "a calculated one from the Alexandria database"}, "ground_state": {"method": "r²SCAN+rVV10", "program": "dft", "energy_above_hull_meV_per_atom": 1, "magnetic_order": "none"}, "notes_on_the_results": {"notes": ["On their own k-mesh, these sums have 0.079 states per eV and atom at the Fermi level.", "In this method it has few carriers, whose number rests on a slight overlap of the bands, so these figures are only rough.", "The remaining notes are on the crystal's structure and ground state.", "Spin–orbit coupling takes the ground state's density of states at the Fermi level from 0.07 to 0.16 per eV per atom."]}, "run_times": {"this_property": ["r²SCAN+rVV10 single point with band energies, 7 runs (10 atoms, 160 k-points): from 12 s (bands at 42 k-points) to 44 s (bands at 644 k-points) on 16 vCPUs (AMD EPYC), summing to 3.1 min.", "BoltzTraP2, band interpolation and Boltzmann transport, 4 runs (10 atoms, 5 bands): from 3 s (42 irreducible k-points) to 5 s (644 irreducible k-points) on 4 vCPUs (AMD EPYC), summing to 14 s.", "Together these used 51 vCPU-minutes."]}}